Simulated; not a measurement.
{"formula": "ZrAu2", "space_group": "I4/mmm", "property": "electric field gradients and quadrupole couplings", "method": {"name": "r²SCAN", "program": "dft", "known_error": "These runs use the DFT code's usual PAW data, as the ground state did."}, "notes": ["The gradients are for atoms at rest. Vzz is the tensor's principal value of largest size. A coupling is the size of eQVzz/h, for the isotope's tabulated quadrupole moment Q (Stone, IAEA, INDC(NDS)-0833, 2021).", "Spin–orbit coupling is left out, which can move the gradients at and beside Au. In our tests it moved some heavy elements' by next to nothing, and Bi's in Bi₂Se₃ by over half.", "The gradients are those of the magnetic state, whose order, uneven filling of the orbitals or slight distortion can give a site a gradient or an asymmetry that the structure's symmetry forbids. Where it makes a site's atoms differ, the largest is given. An NQR line leaves out the hyperfine field of that order, which would split it."], "caution": "Some of these results are doubtful; see the notes after them.", "structure": {"cell": {"a": 3.573, "c": 8.82}, "sites": [["Zr", "2a", 0, 0, 0], ["Au", "4e", 0, 0, 0.3317]], "relaxed_in": "r²SCAN", "starting_structure": "a calculated one from the Materials Project"}, "values": {"sites": {"Zr": {"Vzz_1e21_V_per_m2": 0.01}, "Au": {"Vzz_1e21_V_per_m2": -3.89, "asymmetry": 0.0, "Vzz_axis": "along c (along its bonds to Au and Zr)", "isotope": "197Au", "quadrupole_coupling_size_MHz": 51.4, "highest_NQR_line_MHz": 25.7}}}, "ground_state": {"method": "r²SCAN", "program": "dft", "energy_above_hull_meV_per_atom": 0, "magnetic_order": "antiferromagnetic", "kind_of_order_is_decided_in_this_method": false}, "notes_on_the_results": {"notes": ["By Löwdin's projections in the DFT code, Au's d orbitals hold 9.58 electrons, and dxy + dx²−y² − (dxz + dyz)/2 − dz² is +0.05, with z along the axis of Vzz. These counts move charge from anions to cations, so they compare only between sites with like neighbours, and to about 0.03 electron. A positive imbalance makes Vzz more positive, but uneven p orbitals, which aren't counted, often outweigh it.", "The gradient at Au is less sure than the known error says. Those of linear gold(I) were 11 to 38% too small, and those of square-planar gold(III) up to 1.9 mm/s off, most of all where the measured one is near zero.", "At Zr, a coarser mesh of k-points may change the gradient by up to a quarter, or by 0.04 × 10²¹ V/m² where it is small.", "At Zr the asymmetry comes out as 0.00, and 91Zr's coupling and highest NQR line as 0.046 and 0.014 MHz. Only Vzz is given as a value, and it shows only that the gradient is near zero, since in a metal so small a one may be mostly the k-mesh's noise.", "The remaining notes are on the crystal's structure and ground state.", "The magnetic order is undecided, since the lowest states are too close to rank with confidence. DFT often gives a metal weak moments that the real one lacks, so this one's may not be real."]}, "run_times": {"this_property": ["r²SCAN single point with electric field gradients (6 atoms, 3,468 k-points, spin-polarised): 64 s on 4 vCPUs (Intel Xeon).", "r²SCAN single point with electric field gradients on a coarser k-mesh as a check (6 atoms, 1,620 k-points, spin-polarised): 45 s on 4 vCPUs (Intel Xeon).", "r²SCAN single point (6 atoms, 2,000 k-points, spin-polarised): 23 s on 16 vCPUs (AMD EPYC).", "Together these used 13 vCPU-minutes."]}}